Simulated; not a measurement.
{"formula": "CsMnF4", "space_group": "P4/n", "property": "band gap and magnetic moments under pressure", "method": {"name": "r²SCAN+U (U = 1.7 eV on Mn), from cells of slightly less and more volume with the shape and atoms relaxed, at 0 K", "program": "dft", "known_error": "In our tests of r²SCAN on nine mostly stiff crystals without moments, the gap's dE/d ln V was on average 1.0 eV from the measured one and its dE/dP 7 meV per GPa, though a soft crystal's error per GPa can be many times that, and those tests say nothing of a magnet's slopes."}, "notes": ["The remaining notes are on the crystal's structure and ground state.", "In our tests on five chlorides and bromides, the gap in r²SCAN with a U was up to 1.5 eV too narrow. We have tested no fluoride, whose gap may be several eV too narrow.", "r²SCAN+U can choose the wrong magnetic order, or give one to a crystal that really has none."], "caution": "The crystal's structure or ground state is in some doubt; see the notes after the results.", "structure": {"origin_choice": 2, "cell": {"a": 7.973, "c": 6.333}, "sites": [["Cs", "2a", 0.25, 0.75, 0], ["Cs", "2c", 0.25, 0.25, 0.0574], ["Mn", "4e", 0, 0, 0.5], ["F", "8g", 0.0033, 0.7324, 0.5517], ["F", "8g", 0.0253, 0.4653, 0.784]], "relaxed_in": "r²SCAN+U (U = 1.7 eV on Mn)", "starting_structure": "a calculated one from the Materials Project"}, "values": {"gap_slope_with_pressure_meV_per_GPa": -89.0, "gap_slope_with_log_volume_eV": 3.67, "least_direct_gap_slope_with_log_volume_eV": 3.55, "log_moment_slope_with_log_volume": 0.04, "hydrostatic_bulk_modulus_GPa": 41.2}, "measured": ["Measured: bulk modulus 25 GPa (powder, 295 K, energy-dispersive X-ray diffraction under pressure)."], "ground_state": {"method": "r²SCAN+U", "program": "dft", "energy_above_hull_meV_per_atom": 0, "band_gap_eV": 1.99, "magnetic_order": "ferromagnetic", "kind_of_order_is_decided_in_this_method": false}, "notes_on_the_results": {"notes": ["With 2% less and more volume (steps of 0.02 in ln V), and the shape and atoms relaxed, in the same magnetic order, the pressure changes by +0.87 and −0.78 GPa, which is a bulk modulus of 41.2 GPa. Each 1% of volume changes a by 0.29% and c by 0.43%.", "The r²SCAN+U gap changes by −73 meV when squeezed and by +74 meV when stretched, so dE/d ln V is 3.67 eV and dE/dP is −89.0 meV per GPa.", "The least direct gap changes by −71 meV when squeezed and by +71 meV when stretched, so its dE/d ln V is 3.55 eV and its dE/dP is −86.2 meV per GPa.", "The integral of the spin density's size, which is 0.69 μB per atom, changes by −0.08% when squeezed and by +0.08% when stretched, so d ln m/d ln V is 0.04. The net moment doesn't change.", "The remaining notes are on the crystal's structure and ground state.", "The magnetic order is undecided, since the lowest states are too close to rank with confidence.", "The gap depends on the order: in r²SCAN+U and on the same k-points, another state, with opposed spins and no net moment, has a gap that is 0.09 eV wider."]}, "run_times": {"this_property": ["r²SCAN+U relaxation in a fixed cell, 5 runs (24 atoms, 96 k-points, spin-polarised): from 19 s (1 step) to 46 s (5 steps) on 16 vCPUs (AMD EPYC), summing to 2.6 min.", "r²SCAN+U single point with band energies, 3 runs (24 atoms, 96 k-points, spin-polarised): from 22 s (bands at 24 k-points) to 32 s (bands at 25 k-points) on 16 vCPUs (AMD EPYC), summing to 80 s.", "Together these used 64 vCPU-minutes."]}}